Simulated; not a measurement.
{"formula": "BaCuSeF", "space_group": "P4/nmm", "property": "quasiparticle band gap", "method": {"name": "G₀W₀ from r²SCAN with the DFT code's correction for the incomplete basis, without phonons or spin–orbit coupling, but for the values that name the coupling", "program": "The DFT code, with the basis correction from", "known_error": "In our tests on 40 compounds of Cu, G₀W₀ from r²SCAN with the basis correction and the self-energy's diagonal alone missed 26 measured band gaps by 0.3 eV on average (by 14% in the median) and by 0.8 at worst, and was too wide in 6 and too narrow in 20. It lay from 0.19 eV below to 0.78 eV above the 14 measured optical gaps, which excitons can lower, and differed from them by 7% in the median. Spin–orbit coupling was included in those tests."}, "notes": ["For the gap with spin–orbit coupling, each band edge is moved as the coupling moves it in r²SCAN.", "Excitons absorb light below this gap: by some tens of meV in a covalent semiconductor, by up to several tenths of an eV in an oxide, and by 1 to 4 eV where molecular ions or separate groups, such as NO₂⁻ or VO₄³⁻, hold them."], "caution": "Some of these results are doubtful; see the notes after them.", "structure": {"origin_choice": 2, "cell": {"a": 4.221, "c": 9.17}, "sites": [["Ba", "2c", 0.25, 0.25, 0.3288], ["Cu", "2a", 0.75, 0.25, 0], ["Se", "2c", 0.25, 0.25, 0.8483], ["F", "2b", 0.75, 0.25, 0.5]], "relaxed_in": "r²SCAN", "starting_structure": "a calculated one from the Materials Project"}, "values": {"band_gap_eV": 2.91, "gap_type": "direct, or nearly so", "valence_top_at": "Γ", "conduction_bottom_at": "Γ", "least_direct_gap_eV": 2.91, "numerical_error_eV": 0.25, "quasiparticle_weight_at_valence_top": 0.73, "quasiparticle_weight_at_conduction_bottom": 0.8, "gap_between_the_same_states_in_r²SCAN_eV": 1.73, "gap_between_the_same_states_with_bare_exchange_eV": 10.2, "band_gap_with_spin_orbit_eV": 2.86, "least_direct_gap_with_spin_orbit_eV": 2.86}, "measured": ["Measured: band gap 3.0 eV (298 K, bulk sample, undoped).", "Measured: band gap 3.0 eV (P4/nmm, 298 K, bulk, undoped).", "Measured: band gap 3.0 eV (optical measurement).", "Measured: optical gap 3.0 eV (at about 300 K)."], "ground_state": {"method": "r²SCAN", "program": "dft", "energy_above_hull_meV_per_atom": 0, "band_gap_eV": 1.73, "magnetic_order": "none"}, "notes_on_the_results": {"notes": ["Other k-points, in another valley or along a flat band, lie so near an edge in energy that whether the gap is direct is too close to tell. Taken at face value, the valence band is 0.01 eV lower at Z than at Γ.", "On 50 k-points, with the screening and the empty bands cut off at 100 eV, G₀W₀'s gap is an unconverged 2.40 eV between the final edge states. Extrapolating the mesh, from 16 and 50 points, changes that by +0.02 eV. The DFT code's own correction for the incomplete basis, taken from two further runs on that finer mesh, one without it and one with it and with the program's own choice of bands and screening cutoff, changes it by +0.49 eV. The numerical error is about ±0.25 eV, mostly from the basis. The basis's share of that error isn't measured for this crystal, but is taken as 40% of the correction, and at least 0.25 eV.", "The compact d levels of Cu converge very slowly with the basis in GW, so where they form a band edge, the gap rests on the DFT code's correction for that basis, and may be off by a few tenths of an eV.", "As is usual, this G₀W₀ takes only the self-energy's diagonal, and linearises the quasiparticle equation. The weights Z are from the runs without the basis correction.", "The DFT code gives the quasiparticle levels and their correction for the basis, and our own scripts extrapolate them in k-points and interpolate them onto a denser mesh of k-points."]}, "run_times": {"this_property": ["G₀W₀@r²SCAN quasiparticle energies with their ground state, 2 runs (8 atoms, 423 bands, 100 eV screening cutoff): 18 s (16 k-points) and 41 s (50 k-points) on 4 vCPUs (AMD EPYC).", "r²SCAN single point with band energies (8 atoms, 64 k-points, bands at 13 k-points): 9 s on 4 vCPUs (Intel Xeon Platinum 8488C).", "G₀W₀@r²SCAN quasiparticle energies without the basis correction, with their ground state (8 atoms, 50 k-points, 423 bands, 100 eV screening cutoff): 43 s on 4 vCPUs (Intel Xeon).", "G₀W₀@r²SCAN quasiparticle energies with the basis correction, with their ground state (8 atoms, 50 k-points, 279 bands, 100 eV screening cutoff): 38 s on 4 vCPUs (Intel Xeon).", "r²SCAN+SOC single point with band energies (8 atoms, 64 k-points, with a search for the band edges over many further k-points): 13 s on 16 vCPUs (AMD EPYC).", "Together these used 13 vCPU-minutes."]}}